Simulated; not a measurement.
{"formula": "LaSc3Ga4", "space_group": "Pmma", "property": "orbital make-up of the electronic states", "method": {"name": "r²SCAN, with Löwdin's projections of the states", "program": "our DFT code", "known_error": "In our tests on 61 crystals, our DFT code and VASP agreed within 0.05 eV on a centre and 1 point on a share nine times in ten, but another choice of orbitals often changes a share by 10 to 60% of itself, and typically moves a centre by 0.1 eV, or by 0.3 for an early metal's d and 0.7 for a metal's p."}, "notes": ["Our DFT code projects the states on free atoms' orbitals, made orthogonal by Löwdin's method, and our own script averages over energy, so counts and shares are approximate.", "A shell's centre is the mean energy of the middle 80% of its filled states, over all its element's atoms, and its marks are the means around their 10% and 90% points. Its count includes its share of the bonds, so a formally empty shell has one too.", "Energies are from the Fermi level, and states are counted down to −12 eV, or −17 for La 5d, Sc 3d, Ga 4s and Ga 4p. A shell may have gaps between its marks, so its centre is a mean and needn't be a level. Weight in a distant band can pull a mark far out, and the centre too.", "Densities of states are of both spins, and are converged to about 5%, except beside narrow peaks and in dips. Those at the Fermi level are averaged over about 0.1 eV, so beside a steep edge they take in its tail.", "The rest of the states lies in shells that aren't named, such as most elements' outer s, or in no orbital, as between the atoms. Most metals' empty p shells aren't projected on, so their neighbours' counts and shares take in part of that weight.", "The d shells of La and Sc are wide enough to take in part of the neighbours' states, so their weight in the filled states and at the Fermi level can be too high.", "The f shell of La is empty in the free atom, so its count is mixed in from other states, and its weight in the filled states and at the Fermi level depends much on the projection."], "values": {"filled_shells": {"La 5d": {"electrons_per_atom": 2.6, "centre_eV": -2.2, "lower_mark_eV": -6.2, "upper_mark_eV": -0.3}, "La 4f": {"electrons_per_atom": 0.2, "centre_eV": -1.27, "lower_mark_eV": -3.8, "upper_mark_eV": -0.2}, "Sc 3d": {"electrons_per_atom": 1.8, "centre_eV": -1.73, "lower_mark_eV": -5.6, "upper_mark_eV": -0.3}, "Ga 4s": {"electrons_per_atom": 1.2, "centre_eV": -6.38, "lower_mark_eV": -8.3, "upper_mark_eV": -3.3}, "Ga 4p": {"electrons_per_atom": 2.3, "centre_eV": -2.38, "lower_mark_eV": -6.3, "upper_mark_eV": -0.7}}, "states_at_the_fermi_level_per_eV_per_atom": 0.58, "mean_states_per_eV_per_atom_in_ranges_from_the_fermi_level": {"−1.5 to 0 eV": 0.57, "−0.3 to 0 eV": 0.49, "0 to 0.3 eV": 0.64, "0 to 1.5 eV": 0.96}, "shares_at_the_fermi_level_percent": {"Sc 3d": 52, "Ga 4p": 19, "La 5d": 18, "Ga 4s": 3, "La 4f": 2, "the rest": 5}, "states_at_the_fermi_level_per_eV_per_atom_of_its_element": {"La 5d": 0.85, "La 4f": 0.098, "Sc 3d": 0.81, "Ga 4s": 0.04, "Ga 4p": 0.22}}, "structure": {"cell": {"a": 9.786, "b": 6.648, "c": 5.097}, "sites": [["La", "2a", 0, 0, 0], ["Sc", "2b", 0, 0.5, 0], ["Sc", "2e", 0.25, 0, 0.4404], ["Sc", "2f", 0.25, 0.5, 0.3923], ["Ga", "4h", 0, 0.2833, 0.5], ["Ga", "4k", 0.25, 0.284, 0.8894]], "relaxed_in": "r²SCAN", "starting_structure": "a calculated one from the Alexandria database"}, "ground_state": {"method": "r²SCAN", "program": "our DFT code", "energy_above_hull_meV_per_atom": 126, "magnetic_order": "none"}, "notes_on_the_results": {"notes": ["Within 1.5 eV of the Fermi level the density of states, per eV and atom and averaged over about 0.1 eV, is highest (1.32) at +1.40 eV. Within 1.5 eV of the Fermi level it is lowest (0.41) at −1.30 eV."]}, "run_times": {"this_property": ["Our DFT code, r²SCAN single point with density of states (16 atoms, 168 k-points, 910-point k-mesh for the density of states): 68 s on 16 vCPUs (Intel Xeon)."]}}